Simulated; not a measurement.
{"formula": "Ni3AuGe6", "space_group": "R-3m", "property": "electric field gradients and quadrupole couplings", "method": {"name": "r²SCAN", "program": "our DFT code", "known_error": "These runs use's own PAW data, which differ from the ground state's."}, "notes": ["The gradients are for atoms at rest. Vzz is the tensor's principal value of largest size. A coupling is the size of eQVzz/h, for the isotope's tabulated quadrupole moment Q (Stone, IAEA, INDC(NDS)-0833, 2021). A site's number counts its element's sites in the structure's order.", "Spin–orbit coupling is left out, which can move the gradients at and beside Au. In our tests it moved some heavy elements' by next to nothing, and Bi's in Bi₂Se₃ by over half."], "structure": {"cell": {"a": 3.92, "c": 35.354}, "sites": [["Ni", "3a", 0, 0, 0], ["Ni", "6c", 0, 0, 0.4267], ["Au", "3b", 0, 0, 0.5], ["Ge", "6c", 0, 0, 0.0702], ["Ge", "6c", 0, 0, 0.211], ["Ge", "6c", 0, 0, 0.3585]], "relaxed_in": "r²SCAN", "starting_structure": "a guess, made by putting other elements into another crystal's structure, and relaxing or resizing it with learned potentials"}, "values": {"sites": {"Ni1": {"Vzz_1e21_V_per_m2": 0.43, "asymmetry": 0.0, "isotope": "61Ni", "quadrupole_coupling_size_MHz": 1.68, "highest_NQR_line_MHz": 0.84}, "Ni2": {"Vzz_1e21_V_per_m2": 0.22, "asymmetry": 0.0, "isotope": "61Ni", "quadrupole_coupling_size_MHz": 0.843, "highest_NQR_line_MHz": 0.422}, "Au": {"Vzz_1e21_V_per_m2": -25.6, "asymmetry": 0.0, "Vzz_axis": "along c (towards a neighbouring Ni)", "isotope": "197Au", "quadrupole_coupling_size_MHz": 338, "highest_NQR_line_MHz": 169}, "Ge1": {"Vzz_1e21_V_per_m2": 1.78, "asymmetry": 0.0, "isotope": "73Ge", "quadrupole_coupling_size_MHz": 8.46, "highest_NQR_line_MHz": 1.41}, "Ge2": {"Vzz_1e21_V_per_m2": 6.75, "asymmetry": 0.0, "isotope": "73Ge", "quadrupole_coupling_size_MHz": 32.0, "highest_NQR_line_MHz": 5.33}, "Ge3": {"Vzz_1e21_V_per_m2": 0.57, "asymmetry": 0.0, "isotope": "73Ge", "quadrupole_coupling_size_MHz": 2.7, "highest_NQR_line_MHz": 0.45}}}, "ground_state": {"method": "r²SCAN", "program": "our DFT code", "energy_above_hull_meV_per_atom": 37, "magnetic_order": "none"}, "notes_on_the_results": {"notes": ["By Löwdin's projections in our DFT code, Au's d orbitals hold 9.57 electrons, and dxy + dx²−y² − (dxz + dyz)/2 − dz² is +0.03, with z along the axis of Vzz. These counts move charge from anions to cations, so they compare only between sites with like neighbours, and to about 0.03 electron. A positive imbalance makes Vzz more positive, but uneven p orbitals, which aren't counted, often outweigh it.", "The gradient at Au is less sure than the known error says. Those of linear gold(I) were 11 to 38% too small, and those of square-planar gold(III) up to 1.9 mm/s off, most of all where the measured one is near zero.", "The gradient at Ni1 and Ni2 is less sure than the known error says. In our repeats of gradients over 0.3 × 10²¹ V/m² that passed our other checks, our DFT code's and VASP's sizes differed by over a quarter at 17 of 48 sites of Ni, against 4% of the sites of most other elements.", "At Ni1, Ni2, Ge1, Ge2 and Ge3, a coarser mesh of k-points may change the gradient by up to a quarter, or by 0.04 × 10²¹ V/m² where it is small."]}, "run_times": {"this_property": ["Our DFT code, r²SCAN single point with electric field gradients (10 atoms, 2,646 k-points): 2.9 min on 4 vCPUs (Intel Xeon).", "Our DFT code, r²SCAN single point with electric field gradients on a coarser k-mesh as a check (10 atoms, 1,352 k-points): 2.0 min on 4 vCPUs (Intel Xeon).", "Our DFT code, r²SCAN single point (10 atoms, 675 k-points): 28 s on 4 vCPUs (AMD EPYC).", "Together these used 21 vCPU-minutes."]}}